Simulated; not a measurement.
{"formula": "Th3Tl5", "space_group": "Cmcm", "property": "electric field gradients and quadrupole couplings", "method": {"name": "r²SCAN", "program": "dft", "known_error": "In our tests on 74 crystals, 83 quadrupole couplings of various elements lay typically 10% from the measured ones, and within 25% four times in five, though small ones can be far off."}, "notes": ["The gradients are for atoms at rest. Vzz is the tensor's principal value of largest size. A coupling is the size of eQVzz/h, for the isotope's tabulated quadrupole moment Q (Stone, IAEA, INDC(NDS)-0833, 2021). A site's number counts its element's sites in the structure's order.", "Spin–orbit coupling is left out, which can move the gradients at and beside Th and Tl. In our tests it moved some heavy elements' by next to nothing, and Bi's in Bi₂Se₃ by over half."], "caution": "Some of these results are doubtful; see the notes after them.", "structure": {"cell": {"a": 10.375, "b": 8.388, "c": 10.474}, "sites": [["Th", "4c", 0, 0.1216, 0.25], ["Th", "8e", 0.2924, 0, 0], ["Tl", "4c", 0, 0.5089, 0.25], ["Tl", "8f", 0, 0.1976, 0.5448], ["Tl", "8g", 0.2148, 0.7844, 0.25]], "relaxed_in": "r²SCAN", "starting_structure": "a calculated one from the Materials Project"}, "values": {"sites": {"Th1": {"Vzz_1e21_V_per_m2": -4.16, "asymmetry": 0.17, "Vzz_axis": "along a", "isotope": "229Th", "quadrupole_coupling_size_MHz": 313, "highest_NQR_line_MHz": 93.4}, "Th2": {"Vzz_1e21_V_per_m2": -4.39, "asymmetry": 0.96, "Vzz_axis": "along a", "isotope": "229Th", "quadrupole_coupling_size_MHz": 330, "highest_NQR_line_MHz": 87.9}, "Tl1": {"Vzz_1e21_V_per_m2": -17.5, "asymmetry": 0.5}, "Tl2": {"Vzz_1e21_V_per_m2": 18.5, "asymmetry": 0.16}, "Tl3": {"Vzz_1e21_V_per_m2": 20.7, "asymmetry": 0.56}}}, "ground_state": {"method": "r²SCAN", "program": "dft", "energy_above_hull_meV_per_atom": 0, "magnetic_order": "none"}, "notes_on_the_results": {"notes": ["At Tl1, Tl2 and Tl3, a coarser mesh of k-points may change the gradient by up to a quarter, or by 0.04 × 10²¹ V/m² where it is small.", "We haven't compared a gradient at Th1, Th2, Tl1, Tl2 and Tl3 with measurement, so the known error doesn't cover it.", "Where the asymmetry is near 1, Vzz's sign and axis say little."]}, "run_times": {"this_property": ["r²SCAN single point with electric field gradients, 2 runs (16 atoms): 12 s (192 k-points) and 22 s (384 k-points) on 16 vCPUs (AMD EPYC)."]}}